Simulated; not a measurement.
{"formula": "LaTaNbIr2", "space_group": "I-4m2", "property": "relaxed structure and formation energy", "method": {"name": "r²SCAN", "program": "dft", "known_error": "On alloys and other crystals with few anions or none in our tests, it missed measured formation enthalpies by 0.05 eV per atom and volumes by 1.5% on average. Its competing phases and elements may have used any of our builds. Put on one zero, their energies agreed within 0.13 meV per atom in nine of ten, but about one magnetic run in fifty ended in another state."}, "notes": ["A learned potential took the relaxation's first steps, and DFT finished it. No distortion of lower symmetry was looked for, except any that an order of spins or orbitals brings, so the crystal may be unstable against one.", "The values with spin–orbit coupling rest on a further run, with no atom moved. All the others leave it out.", "The hull is built from a list of measured and predicted phases of these elements, in the same method. Most of those were relaxed by a learned potential and then loosely by DFT, which in a few left the potential's cell as it was.", "In our tests the cohesive energies of 22 transition metals missed by 0.4 eV per atom on average, and a compound carries its elements' errors in proportion.", "The states at the Fermi level are averaged over about 0.1 eV.", "Our list of phases has no other structure of this formula, so none was compared."], "values": {"formation_energy_eV_per_atom": -0.658, "energy_above_hull_meV_per_atom": 5, "cohesive_energy_eV_per_atom": 7.17, "band_gap_eV": 0.0, "states_at_fermi_level_per_eV_per_atom": 0.62, "unenhanced_sommerfeld_coefficient_mJ_per_K2_per_mol_of_atoms": 1.47, "density_g_per_cm3": 12.45, "volume_Å3_per_atom": 21.26, "magnetic_order": "none", "formation_energy_with_spin_orbit_eV_per_atom": -0.665, "band_gap_with_spin_orbit_eV": 0.0, "states_at_fermi_level_with_spin_orbit_per_eV_per_atom": 0.63, "dimensions_of_bonding": 3, "is_polar": false, "nearest_neighbours_Å": {"Nb–Ir": 2.58, "Ta–Ir": 2.58, "La–Ir": 3.44}, "neighbours": {"La": "8 Ir at 3.44 Å, 4 Ta at 3.47 Å and 4 Nb at 3.47 Å", "Ta": "4 Ir at 2.58 Å, 4 Nb at 3.16 Å and 4 La at 3.47 Å [distorted cuboctahedron]", "Nb": "4 Ir at 2.58 Å, 4 Ta at 3.16 Å and 4 La at 3.47 Å [distorted cuboctahedron]", "Ir": "2 Ta at 2.58 Å, 2 Nb at 2.58 Å, 1 Ir at 2.73 Å and 4 La at 3.44 Å"}, "lowest_mixture_of_other_formulas": [{"formula": "La2TaIr3", "space_group": "R-3m", "share_of_atoms": 0.4, "formation_energy_eV_per_atom": -0.759, "structure_is_by_analogy": true}, {"formula": "LaTa2Ir2", "space_group": "I4/mmm", "share_of_atoms": 0.333, "formation_energy_eV_per_atom": -0.686, "structure_is_from": "OQMD"}, {"formula": "Nb3Ir", "space_group": "Pm-3n", "share_of_atoms": 0.267, "formation_energy_eV_per_atom": -0.487, "structure_is_from": "the Materials Project"}], "energy_above_that_mixture_meV_per_atom": 5}, "structure": {"cell": {"a": 4.472, "c": 10.633}, "sites": [["La", "2a", 0, 0, 0], ["Ta", "2c", 0, 0.5, 0.25], ["Nb", "2d", 0, 0.5, 0.75], ["Ir", "4e", 0, 0, 0.3717]], "relaxed_in": "r²SCAN", "before_relaxation": {"source": "a calculated one from the Alexandria database", "space_group": "I-4m2", "cell": {"a": 4.495, "c": 10.627}, "sites": [["La", "2a", 0, 0, 0], ["Ta", "2c", 0, 0.5, 0.25], ["Nb", "2d", 0, 0.5, 0.75], ["Ir", "4e", 0, 0, 0.3726]]}}, "notes_on_the_results": {"notes": ["The formation energy is relative to double hcp La, bcc Ta, bcc Nb and fcc Ir.", "No lower state came from starting with parallel or opposed spins."]}, "run_times": {"relaxation_and_ground_state": ["The learned potential PET-MAD, first guess at the structure, which DFT may not use (5 atoms): 11 s on 4 vCPUs (AMD EPYC).", "r²SCAN single point, 8 runs: from 7 s (5 atoms, 100 k-points, spin-polarised) to 29 s (10 atoms, 144 k-points, spin-polarised, light settings) on 4 vCPUs (AMD EPYC), summing to 1.9 min.", "r²SCAN single point (10 atoms, 144 k-points, spin-polarised, light settings): 15 s on 16 vCPUs (AMD EPYC).", "r²SCAN relaxation (5 atoms, 400 k-points, 6 steps): 18 s on 4 vCPUs (AMD EPYC).", "r²SCAN single point with band energies (5 atoms, 400 k-points, bands at 199 k-points): 21 s on 4 vCPUs (AMD EPYC).", "r²SCAN single point with density of states (5 atoms, 243 k-points, 1,944-point k-mesh for the density of states): 16 s on 4 vCPUs (AMD EPYC).", "r²SCAN+SOC single point with density of states (5 atoms, 243 k-points, 1,944-point k-mesh for the density of states): 19 s on 16 vCPUs (AMD EPYC).", "Together these used 21 vCPU-minutes."]}}